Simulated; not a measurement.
{"formula": "Ca5YPt6", "space_group": "Cmmm", "property": "plasma frequency and Fermi velocity", "method": {"name": "r²SCAN", "program": "The DFT code and BoltzTraP2 26.3.1", "known_error": "In our tests on 28 metals, its plasma frequencies missed the measured ones by 13% in the median and were mostly too high, most of all in the magnets Fe and FeSn, at 1.7 and 2.6 times the measured."}, "notes": ["BoltzTraP2 interpolated the bands from 972 irreducible k-points. The sums over the Fermi surface are at 300 K, without spin–orbit coupling. The plasma frequency is Drude's, unscreened. All electrons are taken to have one mean free path λ, which isn't calculated. Correlations that make electrons heavier are left out."], "structure": {"cell": {"a": 4.904, "b": 14.717, "c": 6.954}, "sites": [["Ca", "2a", 0, 0, 0], ["Ca", "4i", 0, 0.3337, 0], ["Ca", "4j", 0, 0.3292, 0.5], ["Y", "2d", 0, 0, 0.5], ["Pt", "4l", 0, 0.5, 0.2645], ["Pt", "8n", 0, 0.1612, 0.2523]], "relaxed_in": "r²SCAN", "starting_structure": "a calculated one from the Alexandria database"}, "values": {"plasma_frequency_eV": 4.36, "rms_fermi_velocity_1e5_m_per_s": 9.27, "resistivity_times_mean_free_path_1e-16_ohm_m2": 25.4, "lowest_plasma_frequency_eV": 4.29, "highest_plasma_frequency_eV": 4.47, "resistivity_times_mean_free_path_along_best_axis_1e-16_ohm_m2": 24.5, "resistivity_times_mean_free_path_along_worst_axis_1e-16_ohm_m2": 26.5}, "ground_state": {"method": "r²SCAN", "program": "dft", "energy_above_hull_meV_per_atom": 27, "magnetic_order": "none"}, "notes_on_the_results": {"notes": ["The plasma frequency is 4.47 eV along a, 4.34 along c and 4.29 along b, with a root mean square of 4.36. On their own k-mesh, these sums have 0.18 states per eV and atom at the Fermi level.", "The resistivity times λ is 24.5 × 10⁻¹⁶ Ω m² along a, 25.4 along c and 26.5 along b, with a harmonic mean of 25.4."]}, "run_times": {"this_property": ["r²SCAN single point with band energies, 7 runs (12 atoms, 200 k-points): from 13 s (bands at 70 k-points) to 44 s (bands at 972 k-points) on 16 vCPUs (AMD EPYC), summing to 3.3 min.", "BoltzTraP2, band interpolation and Boltzmann transport, 4 runs (12 atoms, 6 bands): from 7 s (70 irreducible k-points) to 12 s (972 irreducible k-points) on 4 vCPUs (AMD EPYC), summing to 38 s.", "Together these used 56 vCPU-minutes."]}}